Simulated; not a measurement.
{"formula": "Ca3PdSb2", "space_group": "Pnma", "property": "spin–orbit splittings at the band edges", "method": {"name": "r²SCAN with spin–orbit coupling", "program": "dft", "known_error": "In our tests on 11 semiconductors with no atom heavier than tellurium, r²SCAN's split-off energies were typically 5% under the measured ones (in Carrier and Wei, arXiv:cond-mat/0403409), while its gaps are usually too narrow, and its spin splittings have had only one test against measurement (Sakano et al., arXiv:1205.3005)."}, "notes": ["The bands, and so the gap, were made self-consistent with spin–orbit coupling, with no atom moved.", "The crystal has an inversion, which with time reversal keeps every level twofold, so no band's spins are split.", "Coordinates of k are in the reciprocal axes of the conventional cell.", "The remaining notes are on the crystal's structure and ground state.", "Without spin–orbit coupling, a narrow gap in r²SCAN+rVV10 of a compound of Sb, Te, Hg or Tl can be too wide as well as too narrow."], "caution": "The crystal's structure or ground state is in some doubt; see the notes after the results.", "values": {"r²SCAN_gap_without_the_coupling_eV": 0.37, "r²SCAN_gap_with_the_coupling_eV": 0.35, "valence_top_at": "Γ", "conduction_bottom_at": "near k = (0.37, 0, 0)", "valence_spin_splitting_meV": 0, "valence_spin_splitting_coefficient_α_eV_Å": 0, "conduction_spin_splitting_meV": 0, "conduction_spin_splitting_coefficient_α_eV_Å": 0}, "structure": {"cell": {"a": 12.249, "b": 4.56, "c": 11.783}, "sites": [["Ca", "4c", 0.0517, 0.25, 0.1229], ["Ca", "4c", 0.2287, 0.25, 0.799], ["Ca", "4c", 0.3805, 0.25, 0.0512], ["Pd", "4c", 0.1238, 0.25, 0.3669], ["Sb", "4c", 0.3071, 0.25, 0.4982], ["Sb", "4c", 0.492, 0.25, 0.8082]], "relaxed_in": "r²SCAN+rVV10", "starting_structure": "a calculated one from the Alexandria database"}, "ground_state": {"method": "r²SCAN+rVV10", "program": "dft", "energy_above_hull_meV_per_atom": 0, "magnetic_order": "none"}, "notes_on_the_results": {"notes": ["Without the coupling, neither edge is a threefold level that lies clear of the other bands, so no split-off energy is given.", "The remaining notes are on the crystal's structure and ground state.", "The ground state's band edges weren't searched for again with spin–orbit coupling, so its gap with that may be too wide."]}, "run_times": {"this_property": ["r²SCAN single point (24 atoms, 20 k-points): 35 s on 4 vCPUs (Intel Xeon).", "r²SCAN single point (24 atoms, 72 k-points): 24 s on 16 vCPUs (Intel Xeon).", "r²SCAN single point with band energies, 2 runs (24 atoms, 40 k-points): 13 s (bands at 24 k-points) and 28 s (bands at 49 k-points) on 16 vCPUs.", "r²SCAN+SOC single point with band energies (24 atoms, 24 k-points, with a search for the band edges over many further k-points): 30 s on 16 vCPUs (AMD EPYC).", "Together these used 28 vCPU-minutes."]}}